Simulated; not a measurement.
{"formula": "ScMgPdGa", "space_group": "F-43m", "property": "core-level binding energy in X-ray photoemission", "of": {"line": "Ga 2p3/2"}, "method": {"name": "HSE06 without the valence electrons' spin–orbit coupling, with a core electron lifted to the Fermi level on one atom in a supercell of 32 atoms, and the valence electrons relaxed (ΔSCF)", "program": "dft", "known_error": "In our tests without moments, this calculation in HSE06 put 15 measured lines of elements past Ti too low by 0.4 to 2.8 eV, so only differences between one element's crystals should be set against measurements."}, "notes": ["The energies are the calculation's own, with no measured line to set their scale. In the supercell, the DFT code's search for a lower state of the electrons was off. Satellites, vibrations and surfaces are left out."], "values": {"binding_energy_from_the_fermi_level_eV": 1113.15, "counted_from": "the Fermi level"}, "structure": {"cell": {"a": 6.53}, "sites": [["Sc", "4a", 0, 0, 0], ["Mg", "4b", 0.5, 0.5, 0.5], ["Pd", "4c", 0.25, 0.25, 0.25], ["Ga", "4d", 0.75, 0.75, 0.75]], "relaxed_in": "r²SCAN", "starting_structure": "a calculated one from the Alexandria database"}, "ground_state": {"method": "r²SCAN", "program": "dft", "energy_above_hull_meV_per_atom": 45, "magnetic_order": "none"}, "notes_on_the_results": {"notes": ["The same calculation in plain r²SCAN gives 1118.58 eV. Part of that difference is the core's own, and alike in all of the element's crystals."]}, "run_times": {"this_property": ["HSE06 single point (4 atoms, 8×8×8 k-mesh): 10 s on 16 vCPUs (AMD EPYC).", "HSE06 ΔSCF core-level binding energy from a ground state and a spin-polarised core-hole run (32 atoms, 4×4×4 k-mesh): 86 min on 16 vCPUs (Intel Xeon).", "r²SCAN single point (4 atoms, 8×8×8 k-mesh): 7 s on 4 vCPUs (Intel Xeon).", "r²SCAN ΔSCF core-level binding energy from a ground state and a spin-polarised core-hole run (32 atoms, 4×4×4 k-mesh): 36 s on 16 vCPUs (AMD EPYC).", "Together these used 23 vCPU-hours."]}}